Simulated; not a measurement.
{"formula": "C19H24N4O2", "space_group": "P1", "property": "relaxed structure and formation energy", "method": {"name": "r²SCAN+rVV10", "program": "dft", "known_error": "On molecular and organic crystals with hydrogen in our tests, none with a Hubbard U, it put 14 formation energies 0.1 eV per atom below their measured enthalpies, and made volumes 5% too small, on average. Its competing phases and elements may have used any of our builds. Put on one zero, their energies agreed within 0.13 meV per atom in nine of ten, but about one magnetic run in fifty ended in another state."}, "notes": ["The hull is built from a list of measured and predicted phases of these elements, in the same method. Most of those were relaxed by a learned potential and then loosely by DFT, which in a few left the potential's cell as it was.", "The formation energy leaves out zero-point energy, which matters with so much hydrogen, and in our tests those of compounds rich in N–H bonds lay 0.06 to 0.19 eV per atom below their measured enthalpies.", "The cohesive energy is relative to free atoms, and not to free molecules.", "An organic compound can lie far above the hull and still keep, since its bonds change only over high barriers.", "The groups are judged by their atoms' distances, and leave out bonds to metals.", "A label such as C1 counts that element's sites, in the structure's order.", "The formation energy is relative to graphite, H₂ molecules, O₂ molecules and N₂ molecules.", "Our list of phases has no other structure of this formula, so none was compared.", "In a crystal of molecules, the gap in r²SCAN+rVV10 was typically 35 to 45% narrower than by G₀W₀ in our tests."], "caution": "Some of these results are doubtful; see the notes after them.", "values": {"formation_energy_eV_per_atom": -0.18, "energy_above_hull_meV_per_atom": 125, "cohesive_energy_eV_per_atom": 4.82, "band_gap_eV": 3.94, "gap_is_direct": false, "least_direct_gap_eV": 3.98, "density_g_per_cm3": 1.35, "volume_Å3_per_atom": 8.57, "magnetic_order": "none", "covalent_groups_of_non_metals_per_formula_unit": {"C19H24N4O2": 1}, "dimensions_of_bonding": 0, "is_polar": true, "nearest_neighbours_Å": {"H–N": 1.02, "C–H": 1.08, "C–O": 1.25, "C–C": 1.39}, "neighbours": {"C1, C4, C5, C6, C7, C8, C9, C10, C17 and C18": "1 H at 1.08 to 1.09 Å and 2 C at 1.39 to 1.40 Å (C–C–C 119 to 121°)", "C2": "2 H at 1.09 and 1.10 Å (106° apart) and 2 C at 1.50 and 1.53 Å (C–C–C 113°)", "C3 and C19": "3 C at 1.39 to 1.50 Å", "C11": "3 H at 1.09 Å and 1 N at 1.44 Å", "C12 and C14": "1 O at 1.25 Å and 2 N at 1.35 to 1.36 Å", "C13 and C15": "2 H at 1.09 to 1.10 Å (107 to 108° apart), 1 N at 1.44 to 1.45 Å and 1 C at 1.50 to 1.54 Å (N–C–C 109 to 114°)", "C16": "1 H at 1.09 Å, 1 N at 1.45 Å and 2 C at 1.53 and 1.54 Å", "H1, H2, H7 and H9": "1 N at 1.02 Å, facing 1 O at 1.90 to 1.94 Å (N–H···O 151 to 153°)", "H3, H4, H5, H6, H8, H10, H11, H12, H13, H14, H15, H16, H17, H18, H19, H20, H21, H22, H23 and H24": "1 C at 1.08 to 1.10 Å", "O1 and O2": "1 C at 1.25 Å", "N1, N2, N3 and N4": "1 H at 1.02 Å and 2 C at 1.35 to 1.45 Å (C–N–C 122 to 123°)"}, "lowest_mixture_of_other_formulas": [{"formula": "C", "share_of_atoms": 0.347}, {"formula": "NH3·H2O", "space_group": "Pbca", "share_of_atoms": 0.286, "formation_energy_eV_per_atom": -0.675}, {"formula": "CH4", "space_group": "I-43m", "share_of_atoms": 0.204, "formation_energy_eV_per_atom": -0.258, "structure_is_from": "the Materials Project"}, {"formula": "NH3", "space_group": "P2_13", "share_of_atoms": 0.163, "formation_energy_eV_per_atom": -0.365, "structure_is_from": "the Materials Project"}], "energy_above_that_mixture_meV_per_atom": 125}, "structure": {"cell": {"a": 4.592, "b": 9.151, "c": 10.539, "alpha": 76.66, "beta": 84.83, "gamma": 77.16}, "sites": [["C", "1a", 0, 0, 0], ["C", "1a", 0.0308, 0.3341, 0.5514], ["C", "1a", 0.0736, 0.2119, 0.4735], ["C", "1a", 0.1433, 0.8367, 0.8465], ["C", "1a", 0.1465, 0.9803, 0.3319], ["C", "1a", 0.1813, 0.0971, 0.9319], ["C", "1a", 0.2545, 0.2175, 0.3593], ["C", "1a", 0.2892, 0.1031, 0.2889], ["C", "1a", 0.3267, 0.9335, 0.7782], ["C", "1a", 0.3459, 0.0637, 0.8208], ["C", "1a", 0.695, 0.3855, 0.063], ["C", "1a", 0.734, 0.4759, 0.8245], ["C", "1a", 0.7067, 0.5872, 0.5896], ["C", "1a", 0.7684, 0.6252, 0.2654], ["C", "1a", 0.7871, 0.7636, 0.0353], ["C", "1a", 0.8068, 0.4803, 0.4933], ["C", "1a", 0.9276, 0.0896, 0.5143], ["C", "1a", 0.964, 0.9745, 0.4449], ["C", "1a", 0.9791, 0.8691, 0.958], ["H", "1a", 0.1468, 0.677, 0.1662], ["H", "1a", 0.1485, 0.5693, 0.367], ["H", "1a", 0.1263, 0.735, 0.8136], ["H", "1a", 0.1797, 0.8893, 0.2787], ["H", "1a", 0.2444, 0.3645, 0.5611], ["H", "1a", 0.1949, 0.1992, 0.9645], ["H", "1a", 0.3534, 0.4347, 0.925], ["H", "1a", 0.3744, 0.3101, 0.3268], ["H", "1a", 0.36, 0.5133, 0.7218], ["H", "1a", 0.4322, 0.108, 0.201], ["H", "1a", 0.4538, 0.907, 0.6915], ["H", "1a", 0.5393, 0.4408, 0.1305], ["H", "1a", 0.4893, 0.1396, 0.7691], ["H", "1a", 0.5418, 0.6862, 0.5417], ["H", "1a", 0.565, 0.829, 0.0562], ["H", "1a", 0.6098, 0.4469, 0.4671], ["H", "1a", 0.7409, 0.2613, 0.1009], ["H", "1a", 0.7577, 0.6823, 0.9784], ["H", "1a", 0.9034, 0.4247, 0.0593], ["H", "1a", 0.787, 0.0836, 0.603], ["H", "1a", 0.8989, 0.6297, 0.6092], ["H", "1a", 0.8477, 0.8807, 0.478], ["H", "1a", 0.8738, 0.0244, 0.0875], ["H", "1a", 0.9507, 0.2893, 0.6504], ["O", "1a", 0.4963, 0.6259, 0.2648], ["O", "1a", 1.0019, 0.4836, 0.8246], ["N", "1a", 0.5744, 0.4283, 0.9345], ["N", "1a", 0.581, 0.516, 0.7125], ["N", "1a", 0.9247, 0.6843, 0.1583], ["N", "1a", 0.9287, 0.5638, 0.3744]], "relaxed_in": "r²SCAN+rVV10", "before_relaxation": {"source": "a measured one from the Crystallography Open Database", "space_group": "P1", "cell": {"a": 4.675, "b": 9.497, "c": 10.809, "alpha": 76.78, "beta": 81.59, "gamma": 77.55}, "sites": [["C", "1a", 0, 0, 0], ["C", "1a", 0.0014, 0.3402, 0.5388], ["C", "1a", 0.0498, 0.2142, 0.4695], ["C", "1a", 0.132, 0.8424, 0.8532], ["C", "1a", 0.142, 0.9748, 0.3495], ["C", "1a", 0.1784, 0.0916, 0.9259], ["C", "1a", 0.245, 0.2064, 0.3621], ["C", "1a", 0.284, 0.0898, 0.3034], ["C", "1a", 0.3106, 0.9366, 0.7813], ["C", "1a", 0.3312, 0.0598, 0.8188], ["C", "1a", 0.5937, 0.4013, 0.0334], ["C", "1a", 0.6729, 0.4899, 0.8005], ["C", "1a", 0.6878, 0.5867, 0.5711], ["C", "1a", 0.7595, 0.6232, 0.2621], ["C", "1a", 0.7798, 0.7747, 0.045], ["C", "1a", 0.7871, 0.4771, 0.4815], ["C", "1a", 0.915, 0.0989, 0.5124], ["C", "1a", 0.961, 0.9814, 0.4548], ["C", "1a", 0.9756, 0.8743, 0.9651], ["H", "1a", 0.1005, 0.6855, 0.1605], ["H", "1a", 0.1024, 0.5508, 0.3503], ["H", "1a", 0.1175, 0.7581, 0.8263], ["H", "1a", 0.1704, 0.8957, 0.309], ["H", "1a", 0.1897, 0.3674, 0.5391], ["H", "1a", 0.1922, 0.177, 0.951], ["H", "1a", 0.3185, 0.44, 0.9003], ["H", "1a", 0.3521, 0.2812, 0.3292], ["H", "1a", 0.3646, 0.5128, 0.6967], ["H", "1a", 0.4122, 0.089, 0.2291], ["H", "1a", 0.4176, 0.9147, 0.7063], ["H", "1a", 0.4401, 0.4386, 0.0934], ["H", "1a", 0.4521, 0.1223, 0.7699], ["H", "1a", 0.5545, 0.6715, 0.5291], ["H", "1a", 0.5911, 0.8329, 0.0693], ["H", "1a", 0.6121, 0.4454, 0.4656], ["H", "1a", 0.6401, 0.2958, 0.057], ["H", "1a", 0.7458, 0.7075, 0.9957], ["H", "1a", 0.7658, 0.441, 0.0336], ["H", "1a", 0.7824, 0.099, 0.5855], ["H", "1a", 0.8586, 0.6209, 0.5858], ["H", "1a", 0.8636, 0.9038, 0.4906], ["H", "1a", 0.8951, 0.0241, 0.0747], ["H", "1a", 0.928, 0.3061, 0.6269], ["O", "1a", 0.4938, 0.6247, 0.2639], ["O", "1a", 0.9327, 0.4934, 0.8048], ["N", "1a", 0.497, 0.4437, 0.9082], ["N", "1a", 0.5421, 0.526, 0.6933], ["N", "1a", 0.9149, 0.6916, 0.1587], ["N", "1a", 0.916, 0.5522, 0.3598]]}}, "measured": ["Measured at an unlisted temperature: a = 4.675 Å, b = 9.497 Å, c = 10.809 Å, α = 76.78°, β = 81.59° and γ = 77.55° (Fischer et al., Organic & Biomolecular Chemistry, 2008; COD 7150888). The relaxed volume is 7.5% smaller. In the measured cell, the relaxed fractional coordinates put the farthest atom 0.57 Å from its measured place."], "notes_on_the_results": {"notes": ["DFT reaches this structure both by itself and after a learned potential has taken the relaxation's first steps. No distortion of lower symmetry was looked for, except any that an order of spins or orbitals brings, so the crystal may be unstable against one.", "The crystal's relaxation moved far from the starting structure.", "Its volume ends 8% smaller than in the measured structure from which it began. The calculation leaves out thermal and zero-point expansion.", "The strongest bonds, judged by their lengths, form separate C₁₉H₂₄O₂N₄ groups, and the shortest contact between those is H–O at 1.90 Å. Between atoms other than H it is O–N at 2.84 Å.", "No moments survive from a start with parallel spins.", "The band gap is indirect, from the zone-boundary point k = (0.5, 0.5, 0) to Γ. The least direct gap lies at Γ. Here k is in the reciprocal axes of the conventional cell."]}, "run_times": {"relaxation_and_ground_state": ["The learned potential PET-MAD, first guess at the structure, which DFT may not use (49 atoms): 65 s on 4 vCPUs (AMD EPYC).", "r²SCAN+rVV10 single point, 2 runs (49 atoms, 20 k-points, spin-polarised): 16 s each on 16 vCPUs (AMD EPYC).", "r²SCAN+rVV10 relaxation, 5 runs (49 atoms): from 10 s (24 k-points, 2 steps) to 43 s (20 k-points, 14 steps) on 16 vCPUs (AMD EPYC), summing to 2.3 min.", "r²SCAN+rVV10 single point with band energies, 3 runs (49 atoms, 24 k-points): from 14 s (bands at 15 k-points) to 33 s (bands at 121 k-points) on 16 vCPUs (AMD EPYC), summing to 70 s.", "Together these used 68 vCPU-minutes."]}}